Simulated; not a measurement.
{"formula": "Zr2Fe", "space_group": "I4/mcm", "property": "Raman spectrum", "method": {"name": "harmonic modes at Γ, from force constants by displacements in r²SCAN", "program": "The DFT code, with our own scripts for the modes and their symmetries", "known_error": "In our tests on 8 metals, half of 23 measured Raman lines were met within 2.1%, but three were 13 to 15% off."}, "notes": ["The lines' areas aren't calculated.", "Scattering by magnons is left out.", "The k-points can move a metal's low modes far: in our tests a denser mesh raised one by half in one metal, and made a large imaginary one real in another.", "The remaining notes are on the crystal's structure and ground state.", "r²SCAN puts the magnetic metals Cr, Fe and Co too low in energy beside many of their compounds, so one that has been made can seem unstable, most of all where that element is among its competing phases.", "r²SCAN can give a metal moments that are too large, or that the real one lacks, and can choose the wrong order."], "caution": "Some of these results are doubtful; see the notes after them.", "structure": {"cell": {"a": 6.626, "c": 5.197}, "sites": [["Zr", "8h", 0.1642, 0.6642, 0], ["Fe", "4a", 0, 0, 0.25]], "relaxed_in": "r²SCAN", "starting_structure": "a measured one from the Crystallography Open Database"}, "values": {"lines_allowed_by_symmetry": 5, "strongest_line_cm-1": null, "strongest_line_percent_of_area": null, "strongest_line_efficiency_1e-9_per_cm_per_sr": null, "total_efficiency_1e-9_per_cm_per_sr": null, "lines": [{"frequency_cm-1": 142, "symmetry": "B1g", "kinetic_energy_and_motion": "Zr 100%"}, {"frequency_cm-1": 149, "symmetry": "Eg", "kinetic_energy_and_motion": "Zr 86%"}, {"frequency_cm-1": 172, "symmetry": "B2g", "kinetic_energy_and_motion": "Zr 100%"}, {"frequency_cm-1": 172, "symmetry": "A1g", "kinetic_energy_and_motion": "Zr 100%"}, {"frequency_cm-1": 203, "symmetry": "Eg", "kinetic_energy_and_motion": "Fe 86%"}], "optical_modes_by_where_symmetry_allows_them": {"Raman": "A1g + B1g + B2g + 2Eg", "infrared": "A2u + 2Eu", "neither Raman nor infrared": "2A2g + B1u"}}, "ground_state": {"method": "r²SCAN", "program": "dft", "energy_above_hull_meV_per_atom": 112, "magnetic_order": "ferromagnetic"}, "notes_on_the_results": {"notes": ["In r²SCAN the crystal has no gap, so any laser would be in resonance.", "A separate calculation of its harmonic spectrum, by frozen waves, found no imaginary mode at its own wavevectors.", "The remaining notes are on the crystal's structure and ground state.", "Its cell's c ends 7% shorter than in the measured structure from which it began, which is beyond the usual error."]}, "run_times": {"this_property": ["r²SCAN finite-difference Γ-point phonons with their ground state (6 atoms, 768 k-points, spin-polarised): 2.5 min on 16 vCPUs (AMD EPYC)."]}}